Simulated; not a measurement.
{"formula": "Ba6SnNb4O18", "space_group": "R-3m", "property": "point defect", "of": {"defect": "Nd on Ba's site", "site": ["Ba", "6c", 0, 0, 0.086]}, "method": {"name": "HSE06 supercell at one k-point, with the atoms held where r²SCAN left them after a search in PBEsol, and corrected for its size, with the 4f electrons of Nd held in the core, as many as Nd³⁺ has", "program": "VASP 6.6.1, with our DFT code for the band gap and the permittivities, and pydefect 0.10.1 for the correction", "known_error": "This sort of defect wasn't checked systematically, but donors' levels deeper than 0.1 eV were 0.3 eV from measured ones on average, and anion vacancies' 0.5 eV; any level at which the 4f shell of Nd gains or loses an electron is missing, and so is any charge that needs one."}, "notes": ["Only the nearest neighbours are listed, so longer bonds may be left out.", "In such a compound of Nb, HSE06's gap may be too wide as well as too narrow, and the levels' depths err with it.", "The remaining notes are on the crystal's structure and ground state.", "In a wide-gap oxide of Ti, V, Nb, Ta, Mo or W, the gap in r²SCAN is typically 0 to 15% below the measured edge of absorption, by our tests."], "caution": "Some of these results are doubtful; see the notes after them.", "structure": {"cell": {"a": 5.816, "c": 42.607}, "sites": [["Ba", "6c", 0, 0, 0.086], ["Ba", "6c", 0, 0, 0.1864], ["Ba", "6c", 0, 0, 0.3614], ["Sn", "3a", 0, 0, 0], ["Nb", "6c", 0, 0, 0.2762], ["Nb", "6c", 0, 0, 0.4492], ["O", "18h", 0.1635, 0.8365, 0.6944], ["O", "18h", 0.1636, 0.8364, 0.2521], ["O", "18h", 0.1634, 0.8366, 0.5313]], "relaxed_in": "r²SCAN", "starting_structure": "a calculated one from the Materials Cloud three-dimensional crystals database, as copied in the data set Massive Atomic Diversity"}, "values": {"host_band_gap_eV": 4.76, "stable_charges": [1, 0], "further_charges_may_be_stable": true, "transition_levels": [{"charges": "+1/0", "above_valence_band_eV": 4.05, "below_conduction_band_eV": 0.71}]}, "ground_state": {"method": "r²SCAN", "program": "our DFT code", "energy_above_hull_meV_per_atom": 0, "magnetic_order": "none"}, "notes_on_the_results": {"notes": ["Charges from +1 to −1 were calculated, in a supercell of 87 atoms whose images lie 10.1 Å apart. There, at one mean-value k-point, away from Γ, VASP relaxed 13 defect structures with PBEsol, and then, with r²SCAN, the best at each charge that the defect held. A relaxation stops, often at its first step in the second functional, once it is predicted to gain under 4 meV more in the first or 8 meV in the second, and that gain is counted. One that runs out of steps may have up to 50 meV left. The size correction (after Kumagai and Oba) uses a static permittivity of 20 to 37 by axis. Of three sites it is on the one that is lowest at a charge of +1, by 0.30 and 0.45 eV in PBEsol. Its other charges were started only there, and on another site its levels may differ.", "VASP then ran HSE06 on four of the defect's structures and on the perfect cell, with the atoms held. Those are the states that were stable in r²SCAN or might become so, and the hybrid hasn't tested any other charge. The valence-band top is the perfect cell's highest level, moved by r²SCAN's step from its k-point to the true top, and the gap of 4.8 eV is HSE06's by our DFT code. These values leave out spin–orbit coupling, which narrows the ground state's gap by 0.02 eV.", "As the Fermi level rises through the gap, the defect's charge goes from +1 to 0. (+1/0) lies 4.05 eV above the valence-band top and 0.71 eV below the conduction-band bottom. No negative state was found to be stable in the gap (but no starting structure put a second electron into the first one's distortion).", "Counting from the valence-band top, the study from r²SCAN's energies, in the same gap, has (+1/0) at 3.98 eV. That study's energy at a charge of 0 isn't plain r²SCAN's, whose self-interaction tends to spread a carrier. The trapped electron's energy is taken from its orbital, as calculated in the same structure without that carrier.", "At a charge of +1, it has 9 O at 2.35 to 2.89 Å, where Ba had 12 O at 2.71 to 3.02 Å (of which 3 O are now 3.22 to 3.25 Å away), and lies 0.3 Å off the site. At a charge of 0, with one unpaired electron and 81% of the atoms' spin on one Nb, it has 10 O at 2.36 to 3.14 Å, where Ba had 12 O at 2.71 to 3.02 Å (of which 2 O are now 3.25 to 3.29 Å away), and lies 0.3 Å off the site.", "With self-interaction taken out, the study in r²SCAN traps an electron 0.79 eV from the conduction-band bottom, at a charge of 0. Methods can differ by half an eV or more on such a carrier, even on one structure.", "The 4f electrons of Nd are held in the core, so any band edge, level or trapping that they would bring is left out. At a charge of −1 the extra electrons spread widely from each of the search's usual starting structures that settled in PBEsol, whose conduction band lies too low. A DX centre isn't ruled out."]}, "run_times": {"this_property": ["Our DFT code, r²SCAN single point (29 atoms, 32 k-points): 14 s on 4 vCPUs (AMD EPYC).", "Our DFT code, HSE06 single point with band energies (29 atoms, 16 k-points, bands at 5 k-points): 3.0 min on 16 vCPUs (AMD EPYC).", "Our DFT code, r²SCAN single point with band energies (29 atoms, 50 k-points, bands at 4 k-points): 18 s on 4 vCPUs (AMD EPYC).", "Our DFT code, r²SCAN DFPT Γ-point phonons, permittivity and Born charges with their ground state (29 atoms, 32 k-points, further k-points of its own for the field's response): 1.8 min on 16 vCPUs (AMD EPYC).", "pydefect, finite-size charge corrections, 18 runs: 2 to 4 s each on 4 vCPUs, summing to 54 s.", "Its runs, timed or not, include those on the perfect crystal, and the semilocal search for the defect's structures."]}}